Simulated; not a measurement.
{"formula": "Fr2RbRuF6", "space_group": "Fm-3m", "property": "magnetocrystalline anisotropy and orbital moments", "method": {"name": "r²SCAN with spin–orbit coupling", "program": "dft", "known_error": "Our tests hardly cover such a crystal, and so don't give its error."}, "notes": ["These values belong to the calculated collinear order, which may well not be the real one, and another order would have others.", "With 4d and 5d ions we have set three insulators against measurements, whose sizes are uncertain by a factor of two or three. For SrRu₂O₆ and NaOsO₃ r²SCAN gave the measured easy axis, but a smaller size, by up to about five times, or fifteen with canting left out. For (NH₄)₂ReF₆, with rubidium standing in for its ammonium, it gave about twice the size that a powder's susceptibility suggests, and the other sign.", "The finest k-mesh has 216 points, with a smearing of 0.05 eV.", "The anisotropy is for 0 K, and includes the dipolar energy.", "The remaining notes are on the crystal's structure and ground state.", "Nearly all the compounds of Fr from which the hull is built are copies of like elements' compounds, so a missing competing phase is likelier than usual.", "The magnetic orders were compared without spin–orbit coupling, which is strong on Ru, and can change which is lowest.", "r²SCAN can choose the wrong magnetic order, or give one to a crystal that really has none."], "caution": "Some of these results are doubtful; see the notes after them.", "values": {"spin_magnetisation_T": 0.06}, "structure": {"cell": {"a": 9.363}, "sites": [["Fr", "8c", 0.25, 0.25, 0.25], ["Rb", "4a", 0, 0, 0], ["Ru", "4b", 0.5, 0.5, 0.5], ["F", "24e", 0.2856, 0, 0]], "relaxed_in": "r²SCAN", "starting_structure": "a guess, made by putting other elements into another crystal's structure, with its cell estimated from like compounds, by learned potentials and a fit to DFT's volumes"}, "ground_state": {"method": "r²SCAN", "program": "dft", "energy_above_hull_meV_per_atom": 0, "magnetic_order": "ferromagnetic", "kind_of_order_is_decided_in_this_method": false}, "notes_on_the_results": {"notes": ["These values may be far off, even in sign, since it is an insulator whose Ru has 3 of one spin's d orbitals, and 2 of the other's, over 80% full.", "The anisotropy is from self-consistent runs with spin–orbit coupling, since second variation fails for it. In r²SCAN, without the coupling, the spin moments within atomic spheres are Ru 0.64; F 0.03 and −0.01 μB. Without spin–orbit coupling, and on a rough k-mesh, the gap is about 0.8 eV. With the coupling, the narrowest in the self-consistent runs is 0.73 eV.", "The spins come out lying in the plane at right angles to a. Along a they cost 1.53 meV per magnetic atom more, so K = −1.19 MJ/m³. The order has less symmetry than the crystal, and these directions are for one of its domains.", "No orbital moments are given, since they come from second variation, which fails for this crystal.", "The anisotropy field 2|K|/M would be 52.7 T, but no field, magnetic hardness or energy product is given as a value where μ₀M is under 0.2 T.", "The remaining notes are on the crystal's structure and ground state.", "The magnetic order is undecided, since the lowest states are too close to rank with confidence.", "A distortion to a lower symmetry strains the crystal by up to 0.9% and shifts atoms by up to 0.03 Å, which is averaged out in the structure that is given.", "Without a U, the gap in r²SCAN of a compound with moments on an open d shell can be several times too narrow."]}, "run_times": {"this_property": ["r²SCAN single point with force-theorem magnetic anisotropy, stopped by an error (10 atoms, 75 k-points, spin-polarised): 22 s on 16 vCPUs (Intel Xeon).", "r²SCAN single point (10 atoms, 75 k-points, spin-polarised): 44 s on 4 vCPUs (Intel Xeon).", "pymatgen, Ewald sums of magnetic dipoles: 1 s on 4 vCPUs (Intel Xeon).", "r²SCAN+SOC single point, 3 runs (10 atoms, 75 k-points): 2.8 to 3.4 min each on 4 vCPUs (Intel Xeon), summing to 9.6 min.", "r²SCAN+SOC single point, 3 runs (10 atoms, 6×6×6 k-mesh): 86 s to 1.7 min each on 16 vCPUs (Intel Xeon), summing to 4.6 min.", "Together these used 2.0 vCPU-hours."]}}